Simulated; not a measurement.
{"formula": "CrMnGaC", "space_group": "P-6m2", "property": "relaxed structure and formation energy", "method": {"name": "r²SCAN", "program": "dft", "known_error": "On magnetic metals in our tests, it missed measured formation enthalpies by 0.08 eV per atom and volumes by 2% on average. Its competing phases and elements may have used any of our builds. Put on one zero, their energies agreed within 0.13 meV per atom in nine of ten, but about one magnetic run in fifty ended in another state."}, "notes": ["A learned potential took the relaxation's first steps, and DFT finished it. No distortion of lower symmetry was looked for, except any that an order of spins or orbitals brings, so the crystal may be unstable against one.", "The hull is built from a list of measured and predicted phases of these elements, in the same method. Most of those were relaxed by a learned potential and then loosely by DFT, which in a few left the potential's cell as it was.", "In our tests the cohesive energies of 22 transition metals missed by 0.4 eV per atom on average, and a compound carries its elements' errors in proportion.", "The states at the Fermi level are averaged over about 0.1 eV.", "A label such as Ga1 counts that element's sites, in the structure's order.", "Our list of phases has no other structure of this formula, so none was compared.", "r²SCAN puts the magnetic metals Cr, Fe and Co too low in energy beside many of their compounds, so one that has been made can seem unstable, most of all where that element is among its competing phases. In our tests, the formation energies of CoSb, Co₂P, Zr₂Co, HfCo₂, FeGe, FeSi and Cr₃Si lay about 0.1 to 0.2 eV per atom above measured ones, but those of Pt's alloys with Cr or Fe (CrPt₃, FePt, FePt₃ and Fe₃Pt) lay about as far below.", "r²SCAN can give a metal moments that are too large, or that the real one lacks, and can choose the wrong order."], "values": {"formation_energy_eV_per_atom": -0.132, "energy_above_hull_meV_per_atom": 7, "cohesive_energy_eV_per_atom": 4.42, "band_gap_eV": 0.0, "states_at_fermi_level_per_eV_per_atom": 0.43, "unenhanced_sommerfeld_coefficient_mJ_per_K2_per_mol_of_atoms": 1.02, "density_g_per_cm3": 6.7, "volume_Å3_per_atom": 11.68, "magnetic_order": "antiferromagnetic", "kind_of_order_is_decided_in_this_method": true, "net_moment_μB_per_formula_unit": 0.0, "dimensions_of_bonding": 3, "is_polar": false, "nearest_neighbours_Å": {"Cr–C": 1.99, "Mn–C": 2.02, "Mn–Ga": 2.65, "Cr–Ga": 2.69}, "neighbours": {"Cr": "3 C at 1.99 Å, 3 Ga at 2.69 Å, 3 Mn at 2.74 Å and 6 Cr at 2.93 Å", "Mn": "3 C at 2.02 Å, 3 Ga at 2.65 Å, 3 Cr at 2.74 Å and 6 Mn at 2.93 Å", "Ga1": "6 Mn at 2.65 Å and 6 Ga at 2.93 Å [anticuboctahedron]", "Ga2": "6 Cr at 2.69 Å and 6 Ga at 2.93 Å [anticuboctahedron]", "C": "3 Cr at 1.99 Å and 3 Mn at 2.02 Å [CCr₃Mn₃ octahedron, angles 86 to 95°]"}, "lowest_mixture_of_other_formulas": [{"formula": "Cr2GaC", "space_group": "P6_3/mmc", "share_of_atoms": 0.5, "formation_energy_eV_per_atom": -0.105, "structure_is_from": "the Materials Project"}, {"formula": "Mn2GaC", "space_group": "P6_3/mmc", "share_of_atoms": 0.5, "formation_energy_eV_per_atom": -0.173, "structure_is_by_analogy": true}], "energy_above_that_mixture_meV_per_atom": 7}, "structure": {"cell": {"a": 2.93, "c": 12.574}, "sites": [["Cr", "2g", 0, 0, 0.3338], ["Mn", "2h", "1/3", "2/3", 0.1625], ["Ga", "1a", 0, 0, 0], ["Ga", "1d", "1/3", "2/3", 0.5], ["C", "2i", "2/3", "1/3", 0.2504]], "relaxed_in": "r²SCAN", "before_relaxation": {"source": "a calculated one from the Open Quantum Materials Database", "space_group": "P-6m2", "cell": {"a": 2.889, "c": 12.302}, "sites": [["Cr", "2g", 0, 0, 0.3333], ["Mn", "2h", "1/3", "2/3", 0.1652], ["Ga", "1a", 0, 0, 0], ["Ga", "1d", "1/3", "2/3", 0.5], ["C", "2i", "2/3", "1/3", 0.2475]]}}, "notes_on_the_results": {"notes": ["Through its 3 C, Cr shares edges with 3 Mn, and corners with 6 Cr (Cr–C–Cr 95°) and 3 Mn. Through its 3 C, Mn shares edges with 3 Cr, and corners with 3 Cr and 6 Mn (Mn–C–Mn 93°). That count leaves out Ga.", "The formation energy is relative to antiferromagnetic bcc Cr, antiferromagnetic δ-Mn (lower in r²SCAN than its usual form), α-Ga and graphite."]}, "run_times": {"relaxation_and_ground_state": ["The learned potential PET-OMat, first guess at the structure, which DFT may not use (8 atoms): 11 s on 4 vCPUs (Intel Xeon).", "r²SCAN single point, 19 runs: from 16 s (8 atoms, 128 k-points, spin-polarised) to 65 s (16 atoms, 338 k-points, spin-polarised, light settings) on 4 vCPUs (Intel Xeon), summing to 13 min.", "r²SCAN single point, 12 runs (spin-polarised): from 7 s (8 atoms, 1,156 k-points) to 41 s (16 atoms, 392 k-points, light settings) on 16 vCPUs, summing to 4.8 min.", "r²SCAN relaxation, 5 runs (spin-polarised): from 9 s (8 atoms, 507 k-points, 6 steps) to 40 s (16 atoms, 338 k-points, 6 steps) on 16 vCPUs, summing to 1.7 min.", "r²SCAN single point with band energies (16 atoms, 578 k-points, bands at 122 k-points, spin-polarised): 42 s on 16 vCPUs (Intel Xeon).", "Together these used 2.8 vCPU-hours."]}}